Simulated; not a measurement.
{"formula": "TaNb3In2C2", "space_group": "P3m1", "property": "relaxed structure and formation energy", "method": {"name": "r²SCAN", "program": "dft", "known_error": "On alloys and other crystals with few anions or none in our tests, it missed measured formation enthalpies by 0.05 eV per atom and volumes by 1.5% on average. Its competing phases and elements may have used any of our builds. Put on one zero, their energies agreed within 0.13 meV per atom in nine of ten, but about one magnetic run in fifty ended in another state."}, "notes": ["A learned potential took the relaxation's first steps, and DFT finished it. No distortion of lower symmetry was looked for, except any that an order of spins or orbitals brings, so the crystal may be unstable against one.", "The values with spin–orbit coupling rest on a further run, with no atom moved. All the others leave it out.", "The hull is built from a list of measured and predicted phases of these elements, in the same method. Most of those were relaxed by a learned potential and then loosely by DFT, which in a few left the potential's cell as it was.", "In our tests the cohesive energies of 22 transition metals missed by 0.4 eV per atom on average, and a compound carries its elements' errors in proportion.", "The states at the Fermi level are averaged over about 0.1 eV.", "A label such as Nb1 counts that element's sites, in the structure's order.", "Our list of phases has no other structure of this formula, so none was compared."], "values": {"formation_energy_eV_per_atom": -0.511, "energy_above_hull_meV_per_atom": 14, "cohesive_energy_eV_per_atom": 6.42, "band_gap_eV": 0.0, "states_at_fermi_level_per_eV_per_atom": 0.41, "unenhanced_sommerfeld_coefficient_mJ_per_K2_per_mol_of_atoms": 0.97, "density_g_per_cm3": 9.4, "volume_Å3_per_atom": 15.75, "magnetic_order": "none", "formation_energy_with_spin_orbit_eV_per_atom": -0.514, "band_gap_with_spin_orbit_eV": 0.0, "states_at_fermi_level_with_spin_orbit_per_eV_per_atom": 0.42, "dimensions_of_bonding": 3, "is_polar": true, "nearest_neighbours_Å": {"Ta–C": 2.18, "Nb–C": 2.19, "Nb–In": 3.03}, "neighbours": {"Ta": "3 C at 2.18 Å, 3 Nb at 3.01 Å, 3 In at 3.03 Å and 6 Ta at 3.17 Å", "Nb1 and Nb2": "3 C at 2.19 Å, 9 Nb at 3.01 to 3.17 Å and 3 In at 3.03 to 3.04 Å", "Nb3": "3 C at 2.20 Å, 3 Ta at 3.01 Å, 3 In at 3.04 Å and 6 Nb at 3.17 Å", "In1": "6 Nb at 3.04 Å and 6 In at 3.17 Å [anticuboctahedron]", "In2": "3 Nb at 3.03 Å, 3 Ta at 3.03 Å and 6 In at 3.17 Å [anticuboctahedron]", "C1": "6 Nb at 2.19 Å [CNb₆ octahedron, angles 87 to 93°]", "C2": "3 Ta at 2.18 Å and 3 Nb at 2.20 Å [CTa₃Nb₃ octahedron, angles 87 to 94°]"}, "lowest_mixture_of_other_formulas": [{"formula": "Nb2InC", "space_group": "P6_3/mmc", "share_of_atoms": 0.75, "formation_energy_eV_per_atom": -0.525, "structure_is_from": "the Materials Project"}, {"formula": "Ta2C", "space_group": "P-3m1", "share_of_atoms": 0.188, "formation_energy_eV_per_atom": -0.698, "structure_is_from": "the Materials Project"}, {"formula": "In", "share_of_atoms": 0.062}], "energy_above_that_mixture_meV_per_atom": 14}, "structure": {"cell": {"a": 3.174, "c": 14.444}, "sites": [["Ta", "1a", 0, 0, 0], ["Nb", "1a", 0, 0, 0.334], ["Nb", "1b", "1/3", "2/3", 0.4995], ["Nb", "1b", "1/3", "2/3", 0.8349], ["In", "1a", 0, 0, 0.6673], ["In", "1b", "1/3", "2/3", 0.167], ["C", "1c", "2/3", "1/3", 0.4169], ["C", "1c", "2/3", "1/3", 0.9188]], "relaxed_in": "r²SCAN", "before_relaxation": {"source": "a calculated one, made by putting other elements into a structure from the Materials Project or the Crystallography Open Database and relaxing it with the learned potential PET-OMat", "space_group": "P3m1", "cell": {"a": 3.204, "c": 14.445}, "sites": [["Ta", "1a", 0, 0, 0], ["Nb", "1a", 0, 0, 0.3354], ["Nb", "1b", "1/3", "2/3", 0.5004], ["Nb", "1b", "1/3", "2/3", 0.8363], ["In", "1a", 0, 0, 0.6685], ["In", "1b", "1/3", "2/3", 0.1676], ["C", "1c", "2/3", "1/3", 0.4179], ["C", "1c", "2/3", "1/3", 0.9204]]}}, "notes_on_the_results": {"notes": ["Through its 3 C, Ta shares edges with 3 Nb, and corners with 6 Ta (Ta–C–Ta 94°) and 3 Nb. Through their 3 C, Nb1 and Nb2 each share edges with 3 Nb, and corners with 9 Nb (Nb–C–Nb 93 to 180°). Through its 3 C, Nb3 shares edges with 3 Ta, and corners with 3 Ta and 6 Nb (Nb–C–Nb 92°). That count leaves out In.", "The formation energy is relative to bcc Ta, bcc Nb, tetragonal In and graphite.", "No lower state came from starting with parallel or opposed spins."]}, "run_times": {"relaxation_and_ground_state": ["The learned potential PET-MAD, first guess at the structure, which DFT may not use (8 atoms): 10 s on 4 vCPUs (AMD EPYC).", "r²SCAN single point, 11 runs: from 7 s (8 atoms, 98 k-points, spin-polarised) to 55 s (16 atoms, 144 k-points, spin-polarised, light settings) on 4 vCPUs, summing to 3.2 min.", "r²SCAN relaxation, 2 runs (8 atoms): 31 s (882 k-points, 3 steps) and 57 s (288 k-points, 5 steps) on 4 vCPUs.", "r²SCAN single point with band energies (8 atoms, 432 k-points, bands at 192 k-points): 23 s on 4 vCPUs (AMD EPYC 9R45).", "r²SCAN single point with density of states (8 atoms, 162 k-points, 1,296-point k-mesh for the density of states): 8 s on 4 vCPUs (AMD EPYC 9R45).", "r²SCAN+SOC single point with density of states (8 atoms, 162 k-points, 1,296-point k-mesh for the density of states): 45 s on 4 vCPUs (AMD EPYC).", "Together these used 24 vCPU-minutes."]}}